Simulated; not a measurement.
{"formula": "CsGaSe3", "space_group": "P2_1/c", "property": "point defect", "of": {"defect": "Sb on Se's site", "site": ["Se", "4e", 0.0508, 0.6757, 0.8632]}, "method": {"name": "HSE06 supercell at one k-point, with the atoms held where r²SCAN+rVV10 left them after a search in PBEsol, and corrected for its size", "program": "VASP 6.6.1, with our DFT code for the band gap and the permittivities, and pydefect 0.10.1 for the correction"}, "notes": ["Only the nearest neighbours are listed, so longer bonds may be left out.", "The remaining notes are on the crystal's structure and ground state.", "The gap in r²SCAN+rVV10 is typically 20 to 30% too narrow, by our tests."], "caution": "Some of these results are doubtful; see the notes after them.", "values": {"host_band_gap_eV": 2.73, "stable_charges": [1, -1], "further_charges_may_be_stable": true, "transition_levels": [{"charges": "+1/-1", "above_valence_band_eV": 0.97, "below_conduction_band_eV": 1.76}]}, "structure": {"cell": {"a": 7.633, "b": 12.934, "c": 6.677, "beta": 105.87}, "sites": [["Cs", "4e", 0.2432, 0.0803, 0.2081], ["Ga", "4e", 0.321, 0.7268, 0.3588], ["Se", "4e", 0.0508, 0.6757, 0.8632], ["Se", "4e", 0.2112, 0.5747, 0.153], ["Se", "4e", 0.5025, 0.6702, 0.6908]], "relaxed_in": "r²SCAN+rVV10", "starting_structure": "a measured one from the Crystallography Open Database"}, "ground_state": {"method": "r²SCAN+rVV10", "program": "our DFT code", "energy_above_hull_meV_per_atom": 5, "magnetic_order": "none"}, "notes_on_the_results": {"notes": ["Charges from +1 to −1 were calculated, in a supercell of 60 atoms whose images lie 11.4 Å apart. There, at one mean-value k-point, away from Γ, VASP relaxed eleven defect structures with PBEsol, and then, with r²SCAN+rVV10, the best at each charge that the defect held. A relaxation stops, often at its first step in the second functional, once it is predicted to gain under 4 meV more in the first or 8 meV in the second, and that gain is counted. One that runs out of steps may have up to 50 meV left. The size correction (after Kumagai and Oba) uses a static permittivity of 6.8 to 10.6 by axis. Of three sites it is on the one that is lowest at a charge of −1, by 0.83 and 1.25 eV in PBEsol. Its other charges were started only there, and on another site its levels may differ.", "VASP then ran HSE06 on three of the defect's structures and on the perfect cell, with the atoms held. Those are the states that were stable in r²SCAN or might become so, and the hybrid hasn't tested any other charge. The valence-band top is the perfect cell's highest level, moved by r²SCAN's step from its k-point to the true top, and the gap of 2.7 eV is HSE06's by our DFT code.", "As the Fermi level rises through the gap, the defect's charge goes from +1 to −1. (+1/−1) lies 0.97 eV above the valence-band top and 1.76 eV below the conduction-band bottom. It takes more than one electron at once, but there the charge 0 lies 0.05 eV higher, so near that a negative U isn't shown.", "Counting from the valence-band top, the study from r²SCAN+rVV10's energies, in the same gap, has (+1/−1) at 0.88 eV.", "At a charge of −1, it has 2 Se at 2.58 to 2.67 Å and 1 Ga at 2.63 Å, where Se had 1 Se at 2.38 Å and 1 Ga at 2.42 Å, and lies 0.4 Å off the site, and one Se atom has moved 0.8 Å towards the defect's site. At a charge of +1, it has 2 Se at 2.56 to 2.81 Å and 1 Ga at 2.61 Å, where Se had 1 Se at 2.38 Å and 1 Ga at 2.42 Å, and lies 0.6 Å off the site.", "HSE06 often makes so wide a gap too narrow, by a few tenths of an eV or, in the widest, by over 2 eV, so levels may lie further from one edge or both than is given, and one just inside the true gap may be missed."], "on_the_method": {"known_error": "Only two deep acceptors' levels were checked, which were 0.06 and 0.13 eV deeper than measured."}}, "run_times": {"this_property": ["Our DFT code, r²SCAN single point (20 atoms, 20 k-points): 20 s on 4 vCPUs (AMD EPYC).", "Our DFT code, r²SCAN single point (20 atoms, 60 k-points): 9 s on 16 vCPUs (AMD EPYC).", "Our DFT code, r²SCAN single point with band energies, 4 runs (20 atoms): from 15 s (20 k-points, bands at 27 k-points) to 37 s (40 k-points, bands at 4 k-points) on 16 vCPUs, summing to 91 s.", "Our DFT code, HSE06 single point with band energies (20 atoms, 18 k-points, bands at 3 k-points): 3.3 min on 32 vCPUs (Intel Xeon).", "Our DFT code, r²SCAN DFPT Γ-point phonons, permittivity and Born charges with their ground state (20 atoms, 32 k-points, further k-points of its own for the field's response): 3.2 min on 16 vCPUs (Intel Xeon).", "pydefect, finite-size charge corrections, 12 runs: 2 to 3 s each on 4 vCPUs, summing to 30 s.", "Its runs, timed or not, include those on the perfect crystal, and the semilocal search for the defect's structures."]}}